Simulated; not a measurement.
{"formula": "Cu3In2(PO4)4", "space_group": "P2_1/c", "property": "infrared spectrum", "method": {"name": "r²SCAN, from the harmonic vibrations at Γ and the Born charges, with those charges from Berry phases, and with the electronic permittivity in HSE06", "program": "dft", "known_error": "In our tests of r²SCAN on 200 measured infrared and Raman lines of 41 crystals, half of the frequencies were within 1.6% and nine in ten within 7%, soft ones worst, but no intensity was compared with a measurement; none of those tests was on a magnet."}, "notes": ["In our tests HSE06's electronic permittivity was 5% below the measured one in MnO, and 7 to 25% below PBEsol+U's in four oxides.", "By symmetry, the optical modes are 36Ag + 36Bg, seen in Raman spectra alone; and 38Au + 37Bu, seen in infrared spectra alone.", "Only a few kinds of bond are examined in naming a mode's motion, so it may also stretch others.", "The lines are at their harmonic, transverse frequencies. Stability away from Γ wasn't calculated. Intensities are areas, averaged over directions and for a mole of the formula as it's written. A relative one has the largest as 100, and is null where symmetry forbids the line. Brackets give the direction of the field that is absorbed. Only the main shares of the kinetic energy are given.", "The remaining notes are on the crystal's structure and ground state.", "r²SCAN can choose the wrong magnetic order, or give one to a crystal that really has none."], "caution": "The crystal's structure or ground state is in some doubt; see the notes after the results.", "structure": {"cell": {"a": 8.94, "b": 8.829, "c": 7.882, "beta": 107.78}, "sites": [["Cu", "2a", 0, 0, 0], ["Cu", "4e", 0.4053, 0.1277, 0.388], ["In", "4e", 0.2444, 0.5005, 0.2464], ["P", "4e", 0.0866, 0.1883, 0.356], ["P", "4e", 0.4011, 0.6623, 0.6589], ["O", "4e", 0.061, 0.6396, 0.1035], ["O", "4e", 0.0872, 0.1354, 0.8428], ["O", "4e", 0.1109, 0.1262, 0.1867], ["O", "4e", 0.2375, 0.1335, 0.5071], ["O", "4e", 0.268, 0.6105, 0.5003], ["O", "4e", 0.4045, 0.6622, 0.19], ["O", "4e", 0.4053, 0.5843, 0.833], ["O", "4e", 0.4366, 0.1474, 0.8805]], "relaxed_in": "r²SCAN", "starting_structure": "a measured one from the Crystallography Open Database"}, "values": {"infrared_active_lines": 75, "strongest_line_cm-1": 1070, "its_intensity_km_per_mol": 2148, "total_intensity_km_per_mol": 17069, "highest_polar_longitudinal_frequency_cm-1": 1206, "lines": [{"frequency_cm-1": 72, "symmetry": "Au (∥ b)", "relative_intensity": 0, "raman_active": false, "kinetic_energy": "Cu 47%, O 26%, In 18%"}, {"frequency_cm-1": 87, "symmetry": "Ag", "relative_intensity": null, "raman_active": true, "kinetic_energy": "Cu 48%, O 24%, In 17%"}, {"frequency_cm-1": 91, "symmetry": "Au (∥ b)", "relative_intensity": 0, "raman_active": false, "kinetic_energy": "Cu 60%, In 25%"}, {"frequency_cm-1": 92, "symmetry": "Bg", "relative_intensity": null, "raman_active": true, "kinetic_energy": "In 38%, O 25%, Cu 24%"}, {"frequency_cm-1": 95, "symmetry": "Au (∥ b)", "relative_intensity": 0, "raman_active": false, "kinetic_energy": "Cu 49%, O 30%"}, {"frequency_cm-1": 97, "symmetry": "Ag", "relative_intensity": null, "raman_active": true, "kinetic_energy": "In 55%, Cu 20%, O 19%"}, {"frequency_cm-1": 100, "symmetry": "Bu (⊥ b)", "relative_intensity": 1, "raman_active": false, "kinetic_energy": "Cu 86%"}, {"frequency_cm-1": 100, "symmetry": "Bg", "relative_intensity": null, "raman_active": true, "kinetic_energy": "Cu 60%, In 29%"}, {"frequency_cm-1": 106, "symmetry": "Bu (⊥ b)", "relative_intensity": 1, "raman_active": false, "kinetic_energy": "Cu 74%"}, {"frequency_cm-1": 107, "symmetry": "Ag", "relative_intensity": null, "raman_active": true, "kinetic_energy": "In 48%, O 23%, Cu 21%"}, {"frequency_cm-1": 112, "symmetry": "Au (∥ b)", "relative_intensity": 0, "raman_active": false, "kinetic_energy": "Cu 54%, O 27%"}, {"frequency_cm-1": 117, "symmetry": "Ag", "relative_intensity": null, "raman_active": true, "kinetic_energy": "Cu 55%, O 25%"}, {"frequency_cm-1": 119, "symmetry": "Bg", "relative_intensity": null, "raman_active": true, "kinetic_energy": "O 34%, In 34%, Cu 23%"}, {"frequency_cm-1": 120, "symmetry": "Au (∥ b)", "relative_intensity": 0, "raman_active": false, "kinetic_energy": "In 37%, Cu 32%, O 29%"}, {"frequency_cm-1": 128, "symmetry": "Bg", "relative_intensity": null, "raman_active": true, "kinetic_energy": "O 43%, In 41%"}, {"frequency_cm-1": 134, "symmetry": "Au (∥ b)", "relative_intensity": 2, "raman_active": false, "kinetic_energy": "In 39%, Cu 28%, O 25%"}, {"frequency_cm-1": 138, "symmetry": "Bu (⊥ b)", "relative_intensity": 0, "raman_active": false, "kinetic_energy": "In 44%, O 27%, Cu 23%"}, {"frequency_cm-1": 140, "symmetry": "Bg", "relative_intensity": null, "raman_active": true, "kinetic_energy": "In 50%, O 34%"}, {"frequency_cm-1": 141, "symmetry": "Bu (⊥ b)", "relative_intensity": 5, "raman_active": false, "kinetic_energy": "O 42%, In 37%"}, {"frequency_cm-1": 143, "symmetry": "Ag", "relative_intensity": null, "raman_active": true, "kinetic_energy": "O 52%, In 30%"}, {"frequency_cm-1": 147, "symmetry": "Ag", "relative_intensity": null, "raman_active": true, "kinetic_energy": "O 48%, In 30%, P 17%"}, {"frequency_cm-1": 148, "symmetry": "Bu (⊥ b)", "relative_intensity": 3, "raman_active": false, "kinetic_energy": "O 51%, Cu 28%"}, {"frequency_cm-1": 156, "symmetry": "Au (∥ b)", "relative_intensity": 2, "raman_active": false, "kinetic_energy": "O 47%, Cu 32%"}, {"frequency_cm-1": 156, "symmetry": "Ag", "relative_intensity": null, "raman_active": true, "kinetic_energy": "O 46%, P 21%, Cu 20%", "motion": "shifts PO₄ groups"}, {"frequency_cm-1": 157, "symmetry": "Bg", "relative_intensity": null, "raman_active": true, "kinetic_energy": "O 78%", "motion": "turns PO₄ groups"}, {"frequency_cm-1": 162, "symmetry": "Bu (⊥ b)", "relative_intensity": 4, "raman_active": false, "kinetic_energy": "O 47%, Cu 36%"}, {"frequency_cm-1": 164, "symmetry": "Bg", "relative_intensity": null, "raman_active": true, "kinetic_energy": "O 48%, Cu 25%"}, {"frequency_cm-1": 168, "symmetry": "Au (∥ b)", "relative_intensity": 0, "raman_active": false, "kinetic_energy": "O 71%"}, {"frequency_cm-1": 169, "symmetry": "Bu (⊥ b)", "relative_intensity": 2, "raman_active": false, "kinetic_energy": "Cu 38%, O 33%, In 21%"}, {"frequency_cm-1": 178, "symmetry": "Ag", "relative_intensity": null, "raman_active": true, "kinetic_energy": "O 84%", "motion": "turns PO₄ groups"}, {"frequency_cm-1": 180, "symmetry": "Au (∥ b)", "relative_intensity": 0, "raman_active": false, "kinetic_energy": "O 60%, Cu 18%"}, {"frequency_cm-1": 185, "symmetry": "Bg", "relative_intensity": null, "raman_active": true, "kinetic_energy": "O 73%"}, {"frequency_cm-1": 188, "symmetry": "Bu (⊥ b)", "relative_intensity": 0, "raman_active": false, "kinetic_energy": "O 82%", "motion": "turns PO₄ groups"}, {"frequency_cm-1": 191, "symmetry": "Bg", "relative_intensity": null, "raman_active": true, "kinetic_energy": "O 67%, Cu 17%"}, {"frequency_cm-1": 193, "symmetry": "Bu (⊥ b)", "relative_intensity": 4, "raman_active": false, "kinetic_energy": "O 52%, In 25%"}, {"frequency_cm-1": 196, "symmetry": "Ag", "relative_intensity": null, "raman_active": true, "kinetic_energy": "O 74%"}, {"frequency_cm-1": 199, "symmetry": "Au (∥ b)", "relative_intensity": 0, "raman_active": false, "kinetic_energy": "O 66%, P 17%"}, {"frequency_cm-1": 209, "symmetry": "Ag", "relative_intensity": null, "raman_active": true, "kinetic_energy": "O 55%, In 28%"}, {"frequency_cm-1": 209, "symmetry": "Au (∥ b)", "relative_intensity": 3, "raman_active": false, "kinetic_energy": "O 71%, In 22%"}, {"frequency_cm-1": 210, "symmetry": "Bu (⊥ b)", "relative_intensity": 12, "raman_active": false, "kinetic_energy": "O 63%, In 15%"}, {"frequency_cm-1": 216, "symmetry": "Bu (⊥ b)", "relative_intensity": 0, "raman_active": false, "kinetic_energy": "O 43%, Cu 36%"}, {"frequency_cm-1": 219, "symmetry": "Au (∥ b)", "relative_intensity": 4, "raman_active": false, "kinetic_energy": "Cu 52%, O 39%"}, {"frequency_cm-1": 222, "symmetry": "Ag", "relative_intensity": null, "raman_active": true, "kinetic_energy": "O 71%"}, {"frequency_cm-1": 226, "symmetry": "Au (∥ b)", "relative_intensity": 0, "raman_active": false, "kinetic_energy": "O 64%, P 25%", "motion": "shifts PO₄ groups"}, {"frequency_cm-1": 227, "symmetry": "Bg", "relative_intensity": null, "raman_active": true, "kinetic_energy": "O 62%, Cu 18%, P 16%"}, {"frequency_cm-1": 232, "symmetry": "Bu (⊥ b)", "relative_intensity": 8, "raman_active": false, "kinetic_energy": "O 75%"}, {"frequency_cm-1": 235, "symmetry": "Bg", "relative_intensity": null, "raman_active": true, "kinetic_energy": "O 62%, In 21%"}, {"frequency_cm-1": 244, "symmetry": "Bu (⊥ b)", "relative_intensity": 6, "raman_active": false, "kinetic_energy": "O 60%, Cu 29%"}, {"frequency_cm-1": 245, "symmetry": "Ag", "relative_intensity": null, "raman_active": true, "kinetic_energy": "O 70%, Cu 20%"}, {"frequency_cm-1": 251, "symmetry": "Ag", "relative_intensity": null, "raman_active": true, "kinetic_energy": "O 81%", "motion": "turns PO₄ groups"}, {"frequency_cm-1": 252, "symmetry": "Bg", "relative_intensity": null, "raman_active": true, "kinetic_energy": "O 72%"}, {"frequency_cm-1": 253, "symmetry": "Au (∥ b)", "relative_intensity": 0, "raman_active": false, "kinetic_energy": "O 77%", "motion": "turns PO₄ groups"}, {"frequency_cm-1": 254, "symmetry": "Bg", "relative_intensity": null, "raman_active": true, "kinetic_energy": "O 80%"}, {"frequency_cm-1": 255, "symmetry": "Au (∥ b)", "relative_intensity": 2, "raman_active": false, "kinetic_energy": "O 53%, Cu 35%"}, {"frequency_cm-1": 256, "symmetry": "Bu (⊥ b)", "relative_intensity": 1, "raman_active": false, "kinetic_energy": "O 68%, Cu 16%", "motion": "turns PO₄ groups"}, {"frequency_cm-1": 273, "symmetry": "Ag", "relative_intensity": null, "raman_active": true, "kinetic_energy": "O 62%, Cu 18%"}, {"frequency_cm-1": 274, "symmetry": "Au (∥ b)", "relative_intensity": 0, "raman_active": false, "kinetic_energy": "O 57%, In 21%, Cu 16%"}, {"frequency_cm-1": 275, "symmetry": "Ag", "relative_intensity": null, "raman_active": true, "kinetic_energy": "O 81%"}, {"frequency_cm-1": 276, "symmetry": "Bg", "relative_intensity": null, "raman_active": true, "kinetic_energy": "O 51%, Cu 30%"}, {"frequency_cm-1": 284, "symmetry": "Bu (⊥ b)", "relative_intensity": 1, "raman_active": false, "kinetic_energy": "O 60%, Cu 20%, P 17%"}, {"frequency_cm-1": 295, "symmetry": "Bu (⊥ b)", "relative_intensity": 8, "raman_active": false, "kinetic_energy": "O 52%, Cu 34%"}, {"frequency_cm-1": 301, "symmetry": "Bg", "relative_intensity": null, "raman_active": true, "kinetic_energy": "O 59%, Cu 16%, P 15%"}, {"frequency_cm-1": 309, "symmetry": "Bg", "relative_intensity": null, "raman_active": true, "kinetic_energy": "O 63%, P 26%", "motion": "shifts PO₄ groups"}, {"frequency_cm-1": 313, "symmetry": "Au (∥ b)", "relative_intensity": 3, "raman_active": false, "kinetic_energy": "O 67%, Cu 19%"}, {"frequency_cm-1": 323, "symmetry": "Ag", "relative_intensity": null, "raman_active": true, "kinetic_energy": "O 69%, P 15%"}, {"frequency_cm-1": 326, "symmetry": "Au (∥ b)", "relative_intensity": 22, "raman_active": false, "kinetic_energy": "O 61%, Cu 22%"}, {"frequency_cm-1": 336, "symmetry": "Bu (⊥ b)", "relative_intensity": 8, "raman_active": false, "kinetic_energy": "O 58%, Cu 17%"}, {"frequency_cm-1": 347, "symmetry": "Au (∥ b)", "relative_intensity": 0, "raman_active": false, "kinetic_energy": "O 70%, Cu 18%", "motion": "stretches Cu–O"}, {"frequency_cm-1": 353, "symmetry": "Ag", "relative_intensity": null, "raman_active": true, "kinetic_energy": "O 79%", "motion": "turns PO₄ groups"}, {"frequency_cm-1": 368, "symmetry": "Ag", "relative_intensity": null, "raman_active": true, "kinetic_energy": "O 77%"}, {"frequency_cm-1": 380, "symmetry": "Bg", "relative_intensity": null, "raman_active": true, "kinetic_energy": "O 79%", "motion": "turns PO₄ groups"}, {"frequency_cm-1": 389, "symmetry": "Bu (⊥ b)", "relative_intensity": 0, "raman_active": false, "kinetic_energy": "O 81%", "motion": "turns PO₄ groups"}, {"frequency_cm-1": 394, "symmetry": "Au (∥ b)", "relative_intensity": 0, "raman_active": false, "kinetic_energy": "O 79%"}, {"frequency_cm-1": 406, "symmetry": "Bg", "relative_intensity": null, "raman_active": true, "kinetic_energy": "O 82%"}, {"frequency_cm-1": 406, "symmetry": "Bu (⊥ b)", "relative_intensity": 13, "raman_active": false, "kinetic_energy": "O 83%"}, {"frequency_cm-1": 412, "symmetry": "Ag", "relative_intensity": null, "raman_active": true, "kinetic_energy": "O 79%", "motion": "bends PO₄ groups"}, {"frequency_cm-1": 421, "symmetry": "Bu (⊥ b)", "relative_intensity": 8, "raman_active": false, "kinetic_energy": "O 80%"}, {"frequency_cm-1": 422, "symmetry": "Au (∥ b)", "relative_intensity": 5, "raman_active": false, "kinetic_energy": "O 78%", "motion": "bends PO₄ groups"}, {"frequency_cm-1": 422, "symmetry": "Bg", "relative_intensity": null, "raman_active": true, "kinetic_energy": "O 85%", "motion": "bends PO₄ groups"}, {"frequency_cm-1": 433, "symmetry": "Ag", "relative_intensity": null, "raman_active": true, "kinetic_energy": "O 89%", "motion": "bends PO₄ groups"}, {"frequency_cm-1": 455, "symmetry": "Bg", "relative_intensity": null, "raman_active": true, "kinetic_energy": "O 88%", "motion": "bends PO₄ groups"}, {"frequency_cm-1": 467, "symmetry": "Bu (⊥ b)", "relative_intensity": 2, "raman_active": false, "kinetic_energy": "O 72%, Cu 15%", "motion": "bends PO₄ groups"}, {"frequency_cm-1": 472, "symmetry": "Bg", "relative_intensity": null, "raman_active": true, "kinetic_energy": "O 89%", "motion": "bends PO₄ groups"}, {"frequency_cm-1": 473, "symmetry": "Au (∥ b)", "relative_intensity": 2, "raman_active": false, "kinetic_energy": "O 79%", "motion": "bends PO₄ groups"}, {"frequency_cm-1": 475, "symmetry": "Bu (⊥ b)", "relative_intensity": 4, "raman_active": false, "kinetic_energy": "O 90%", "motion": "bends PO₄ groups"}, {"frequency_cm-1": 483, "symmetry": "Au (∥ b)", "relative_intensity": 2, "raman_active": false, "kinetic_energy": "O 86%", "motion": "bends PO₄ groups"}, {"frequency_cm-1": 486, "symmetry": "Bg", "relative_intensity": null, "raman_active": true, "kinetic_energy": "O 93%", "motion": "bends PO₄ groups"}, {"frequency_cm-1": 488, "symmetry": "Ag", "relative_intensity": null, "raman_active": true, "kinetic_energy": "O 93%", "motion": "bends PO₄ groups"}, {"frequency_cm-1": 499, "symmetry": "Au (∥ b)", "relative_intensity": 0, "raman_active": false, "kinetic_energy": "O 93%", "motion": "bends PO₄ groups"}, {"frequency_cm-1": 507, "symmetry": "Ag", "relative_intensity": null, "raman_active": true, "kinetic_energy": "O 89%", "motion": "bends PO₄ groups"}, {"frequency_cm-1": 513, "symmetry": "Bu (⊥ b)", "relative_intensity": 1, "raman_active": false, "kinetic_energy": "O 88%", "motion": "bends PO₄ groups"}, {"frequency_cm-1": 524, "symmetry": "Ag", "relative_intensity": null, "raman_active": true, "kinetic_energy": "O 72%, P 26%", "motion": "bends PO₄ groups"}, {"frequency_cm-1": 524, "symmetry": "Bu (⊥ b)", "relative_intensity": 10, "raman_active": false, "kinetic_energy": "O 71%, P 27%", "motion": "bends PO₄ groups"}, {"frequency_cm-1": 528, "symmetry": "Bg", "relative_intensity": null, "raman_active": true, "kinetic_energy": "O 77%, P 22%", "motion": "bends PO₄ groups"}, {"frequency_cm-1": 532, "symmetry": "Au (∥ b)", "relative_intensity": 4, "raman_active": false, "kinetic_energy": "O 67%, P 30%", "motion": "bends PO₄ groups"}, {"frequency_cm-1": 536, "symmetry": "Au (∥ b)", "relative_intensity": 10, "raman_active": false, "kinetic_energy": "O 74%, P 25%", "motion": "bends PO₄ groups"}, {"frequency_cm-1": 537, "symmetry": "Ag", "relative_intensity": null, "raman_active": true, "kinetic_energy": "O 76%, P 23%", "motion": "bends PO₄ groups"}, {"frequency_cm-1": 537, "symmetry": "Bu (⊥ b)", "relative_intensity": 2, "raman_active": false, "kinetic_energy": "O 81%, P 16%", "motion": "bends PO₄ groups"}, {"frequency_cm-1": 538, "symmetry": "Bg", "relative_intensity": null, "raman_active": true, "kinetic_energy": "O 77%, P 22%", "motion": "bends PO₄ groups"}, {"frequency_cm-1": 544, "symmetry": "Au (∥ b)", "relative_intensity": 0, "raman_active": false, "kinetic_energy": "O 77%, P 22%", "motion": "bends PO₄ groups"}, {"frequency_cm-1": 547, "symmetry": "Ag", "relative_intensity": null, "raman_active": true, "kinetic_energy": "O 75%, P 24%", "motion": "bends PO₄ groups"}, {"frequency_cm-1": 549, "symmetry": "Bu (⊥ b)", "relative_intensity": 8, "raman_active": false, "kinetic_energy": "O 75%, P 23%", "motion": "bends PO₄ groups"}, {"frequency_cm-1": 550, "symmetry": "Bg", "relative_intensity": null, "raman_active": true, "kinetic_energy": "O 78%, P 19%", "motion": "bends PO₄ groups"}, {"frequency_cm-1": 564, "symmetry": "Bu (⊥ b)", "relative_intensity": 7, "raman_active": false, "kinetic_energy": "O 74%, P 23%", "motion": "bends PO₄ groups"}, {"frequency_cm-1": 575, "symmetry": "Ag", "relative_intensity": null, "raman_active": true, "kinetic_energy": "O 76%, P 20%", "motion": "bends PO₄ groups"}, {"frequency_cm-1": 577, "symmetry": "Au (∥ b)", "relative_intensity": 9, "raman_active": false, "kinetic_energy": "O 74%, P 23%", "motion": "bends PO₄ groups"}, {"frequency_cm-1": 581, "symmetry": "Bg", "relative_intensity": null, "raman_active": true, "kinetic_energy": "O 78%, P 20%", "motion": "bends PO₄ groups"}, {"frequency_cm-1": 626, "symmetry": "Ag", "relative_intensity": null, "raman_active": true, "kinetic_energy": "O 73%, P 26%", "motion": "bends PO₄ groups"}, {"frequency_cm-1": 636, "symmetry": "Bu (⊥ b)", "relative_intensity": 35, "raman_active": false, "kinetic_energy": "O 76%, P 22%", "motion": "bends PO₄ groups"}, {"frequency_cm-1": 636, "symmetry": "Au (∥ b)", "relative_intensity": 6, "raman_active": false, "kinetic_energy": "O 75%, P 23%", "motion": "bends PO₄ groups"}, {"frequency_cm-1": 639, "symmetry": "Bg", "relative_intensity": null, "raman_active": true, "kinetic_energy": "O 78%, P 20%", "motion": "bends PO₄ groups"}, {"frequency_cm-1": 657, "symmetry": "Ag", "relative_intensity": null, "raman_active": true, "kinetic_energy": "O 76%, P 22%", "motion": "bends PO₄ groups"}, {"frequency_cm-1": 660, "symmetry": "Bu (⊥ b)", "relative_intensity": 13, "raman_active": false, "kinetic_energy": "O 76%, P 21%", "motion": "bends PO₄ groups"}, {"frequency_cm-1": 660, "symmetry": "Bg", "relative_intensity": null, "raman_active": true, "kinetic_energy": "O 83%, P 16%", "motion": "bends PO₄ groups"}, {"frequency_cm-1": 675, "symmetry": "Au (∥ b)", "relative_intensity": 0, "raman_active": false, "kinetic_energy": "O 75%, P 20%", "motion": "bends PO₄ groups"}, {"frequency_cm-1": 892, "symmetry": "Ag", "relative_intensity": null, "raman_active": true, "kinetic_energy": "O 65%, P 35%", "motion": "stretches P–O antisymmetrically"}, {"frequency_cm-1": 892, "symmetry": "Au (∥ b)", "relative_intensity": 6, "raman_active": false, "kinetic_energy": "O 65%, P 35%", "motion": "stretches P–O antisymmetrically"}, {"frequency_cm-1": 895, "symmetry": "Bg", "relative_intensity": null, "raman_active": true, "kinetic_energy": "O 68%, P 32%", "motion": "stretches P–O antisymmetrically"}, {"frequency_cm-1": 895, "symmetry": "Bu (⊥ b)", "relative_intensity": 67, "raman_active": false, "kinetic_energy": "O 68%, P 31%", "motion": "stretches P–O antisymmetrically"}, {"frequency_cm-1": 914, "symmetry": "Au (∥ b)", "relative_intensity": 10, "raman_active": false, "kinetic_energy": "O 76%, P 24%", "motion": "stretches P–O"}, {"frequency_cm-1": 917, "symmetry": "Ag", "relative_intensity": null, "raman_active": true, "kinetic_energy": "O 74%, P 26%", "motion": "stretches P–O"}, {"frequency_cm-1": 921, "symmetry": "Bg", "relative_intensity": null, "raman_active": true, "kinetic_energy": "O 81%, P 19%", "motion": "stretches P–O"}, {"frequency_cm-1": 926, "symmetry": "Bu (⊥ b)", "relative_intensity": 19, "raman_active": false, "kinetic_energy": "O 77%, P 23%", "motion": "stretches P–O"}, {"frequency_cm-1": 946, "symmetry": "Ag", "relative_intensity": null, "raman_active": true, "kinetic_energy": "O 69%, P 31%", "motion": "stretches P–O antisymmetrically"}, {"frequency_cm-1": 948, "symmetry": "Au (∥ b)", "relative_intensity": 68, "raman_active": false, "kinetic_energy": "O 83%, P 17%", "motion": "stretches P–O"}, {"frequency_cm-1": 952, "symmetry": "Ag", "relative_intensity": null, "raman_active": true, "kinetic_energy": "O 90%", "motion": "stretches P–O"}, {"frequency_cm-1": 954, "symmetry": "Bu (⊥ b)", "relative_intensity": 7, "raman_active": false, "kinetic_energy": "O 84%, P 16%", "motion": "stretches P–O"}, {"frequency_cm-1": 955, "symmetry": "Au (∥ b)", "relative_intensity": 49, "raman_active": false, "kinetic_energy": "O 78%, P 22%", "motion": "stretches P–O"}, {"frequency_cm-1": 958, "symmetry": "Bu (⊥ b)", "relative_intensity": 0, "raman_active": false, "kinetic_energy": "O 75%, P 25%", "motion": "stretches P–O"}, {"frequency_cm-1": 959, "symmetry": "Bg", "relative_intensity": null, "raman_active": true, "kinetic_energy": "O 83%, P 17%", "motion": "stretches P–O"}, {"frequency_cm-1": 977, "symmetry": "Bg", "relative_intensity": null, "raman_active": true, "kinetic_energy": "O 75%, P 25%", "motion": "stretches P–O"}, {"frequency_cm-1": 1037, "symmetry": "Ag", "relative_intensity": null, "raman_active": true, "kinetic_energy": "O 69%, P 31%", "motion": "stretches P–O antisymmetrically"}, {"frequency_cm-1": 1039, "symmetry": "Au (∥ b)", "relative_intensity": 32, "raman_active": false, "kinetic_energy": "O 63%, P 37%", "motion": "stretches P–O antisymmetrically"}, {"frequency_cm-1": 1045, "symmetry": "Bu (⊥ b)", "relative_intensity": 27, "raman_active": false, "kinetic_energy": "O 65%, P 35%", "motion": "stretches P–O antisymmetrically"}, {"frequency_cm-1": 1053, "symmetry": "Ag", "relative_intensity": null, "raman_active": true, "kinetic_energy": "O 77%, P 23%", "motion": "stretches P–O"}, {"frequency_cm-1": 1068, "symmetry": "Au (∥ b)", "relative_intensity": 41, "raman_active": false, "kinetic_energy": "O 76%, P 23%", "motion": "stretches P–O"}, {"frequency_cm-1": 1070, "symmetry": "Bu (⊥ b)", "relative_intensity": 100, "raman_active": false, "kinetic_energy": "O 74%, P 26%", "motion": "stretches P–O antisymmetrically"}, {"frequency_cm-1": 1073, "symmetry": "Bg", "relative_intensity": null, "raman_active": true, "kinetic_energy": "O 67%, P 32%", "motion": "stretches P–O antisymmetrically"}, {"frequency_cm-1": 1103, "symmetry": "Bg", "relative_intensity": null, "raman_active": true, "kinetic_energy": "O 61%, P 39%", "motion": "stretches P–O antisymmetrically"}, {"frequency_cm-1": 1114, "symmetry": "Bu (⊥ b)", "relative_intensity": 61, "raman_active": false, "kinetic_energy": "O 60%, P 39%", "motion": "stretches P–O antisymmetrically"}, {"frequency_cm-1": 1130, "symmetry": "Au (∥ b)", "relative_intensity": 2, "raman_active": false, "kinetic_energy": "O 58%, P 42%", "motion": "stretches P–O antisymmetrically"}, {"frequency_cm-1": 1135, "symmetry": "Ag", "relative_intensity": null, "raman_active": true, "kinetic_energy": "O 60%, P 40%", "motion": "stretches P–O antisymmetrically"}, {"frequency_cm-1": 1152, "symmetry": "Bg", "relative_intensity": null, "raman_active": true, "kinetic_energy": "O 61%, P 39%", "motion": "stretches P–O antisymmetrically"}, {"frequency_cm-1": 1154, "symmetry": "Ag", "relative_intensity": null, "raman_active": true, "kinetic_energy": "O 60%, P 40%", "motion": "stretches P–O antisymmetrically"}, {"frequency_cm-1": 1157, "symmetry": "Au (∥ b)", "relative_intensity": 2, "raman_active": false, "kinetic_energy": "O 60%, P 40%", "motion": "stretches P–O antisymmetrically"}, {"frequency_cm-1": 1160, "symmetry": "Bu (⊥ b)", "relative_intensity": 54, "raman_active": false, "kinetic_energy": "O 60%, P 40%", "motion": "stretches P–O antisymmetrically"}, {"frequency_cm-1": 1166, "symmetry": "Bg", "relative_intensity": null, "raman_active": true, "kinetic_energy": "O 60%, P 40%", "motion": "stretches P–O antisymmetrically"}]}, "ground_state": {"method": "r²SCAN", "program": "dft", "energy_above_hull_meV_per_atom": 2, "magnetic_order": "antiferromagnetic"}, "notes_on_the_results": {"notes": ["The Born charges, as means over directions and each element's atoms, are 2.06 for Cu, 3.61 for In, 3.65 for P and −1.75 for O. A line's dipole needn't follow from the mean Born charges, since their principal values run from 1.51 to 2.63 for Cu, from 2.65 to 4.19 for P and from −2.96 to −0.82 for O.", "The remaining notes are on the crystal's structure and ground state.", "Without a U, the gap in r²SCAN of a compound with moments on an open d shell can be several times too narrow."]}, "run_times": {"this_property": ["r²SCAN finite-difference Γ-point phonons with their ground state (50 atoms, 40 k-points, spin-polarised): 1.8 h on 16 vCPUs (Intel Xeon).", "r²SCAN single point with Berry-phase polarisation, 76 runs (50 atoms, 5×5×5 k-mesh, spin-polarised): 99 s to 8.4 min each on 16 vCPUs, summing to 5.1 h.", "HSE06 single point (50 atoms, 16 k-points, spin-polarised): 3.8 min on 16 vCPUs (Intel Xeon).", "HSE06 DFPT permittivity and Born charges with their ground state (50 atoms, 16 k-points, further k-points of its own for the field's response, spin-polarised): 48 min on 32 vCPUs (Intel Xeon).", "Together these used 137 vCPU-hours."]}}